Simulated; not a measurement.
{"formula": "HgCd2O3", "space_group": "R-3m", "property": "lattice thermal conductivity", "of": {"temperature_K": 600}, "method": {"name": "the phonons' Boltzmann equation with three-phonon, four-phonon and isotope scattering, and wave-like tunnelling between branches, on forces from r²SCAN", "program": "The DFT code, phono3py 4.13 and FourPhonon 1.3, with our own scripts for the force constants", "known_error": "In our tests near 300 K, some in PBEsol, crystals that were too anharmonic for this method or had imaginary modes came out at 0.3 to 4 times the measured value."}, "notes": ["The crystal is taken as perfectly ordered, and any mixing of its elements on one kind of site, as in a solid solution, would usually lower the conductivity, and greatly if their masses differ widely.", "An element's sites are numbered in the order in which the structure lists them.", "Wavevectors q are in the reciprocal axes of the conventional cell.", "The values leave out spin–orbit coupling.", "The remaining notes are on the crystal's structure and ground state.", "The gap of an oxide of Zn, Cd, In or tetravalent Sn in r²SCAN is often half the real one."], "caution": "Some of these results are doubtful; see the notes after them.", "values": {"conductivity_W_per_m_K": null}, "structure": {"cell": {"a": 3.42, "c": 26.827}, "sites": [["Hg", "3a", 0, 0, 0], ["Cd", "6c", 0, 0, 0.2161], ["O", "3b", 0, 0, 0.5], ["O", "6c", 0, 0, 0.0736]], "relaxed_in": "r²SCAN", "starting_structure": "a calculated one from the Alexandria database"}, "ground_state": {"method": "r²SCAN", "program": "dft", "energy_above_hull_meV_per_atom": 7, "magnetic_order": "none"}, "notes_on_the_results": {"notes": ["The conductivity isn't settled, since at 600 K the calculated widths of its phonons are on average 10.1% of their frequencies, and we trust this perturbation theory only up to 8%. The fitted force constants give no imaginary phonon.", "The solution itself came to 2.72 W/(m K), as a mean over directions. That and the figures below may be far off, and count as no values. In our tests, crystals that were too anharmonic mostly came out at 0.4 to 0.9 times their measured conductivities, but CuI at 4 times. The force constants were fitted to the forces in 124 randomly displaced supercells, with Born charges found by perturbation theory with r²SCAN.", "By direction, the solution came to 2.44 W/(m K) in the plane of a and b, and 3.28 along c.", "The heat capacity is 2.63 MJ/(m³ K). In displacements as large as classical thermal motion's, the cubic forces are 28% of the harmonic ones. The strongest bonds set that figure, which says little of a loosely held atom. Over all the modes, most of which carry little heat, the phonons' widths are on average 10.1% of their frequencies. Four-phonon collisions make 16% of the scattering of those that carry the heat.", "Half of the heat is carried by phonons below 48 cm⁻¹, and nine tenths below 136, in a spectrum that reaches 713 and whose widest gap runs from 434 to 602. Half is carried by free paths of over 12 nm, in modes that hold 1.5% of the heat capacity. Half is carried by phonons that are faster than 2.0 km/s, and half by those that live longer than 6.3 ps. These medians follow whichever modes still carry the heat, so more scattering can raise them.", "By frequency, in steps of 25 cm⁻¹ from zero, the shares of the heat are 24, 30, 18, 9, 6, 5, 2, 1, 0 and 1%, with 5% above 250. By branch, counted from the lowest at each wavevector, the first 6 carry 21, 29, 15, 7, 8 and 3%, and the other 12 together 17%.", "These are the 8 modes with the largest shares of the heat on this mesh of 2,025 wavevectors, each with its number of equivalent wavevectors, its frequency, speed and lifetime, and their joint share: branch 2 at q = (1/15, 0, 1/3), ×6, 18 cm⁻¹, 3.0 km/s, 55 ps, 5.0%; branch 2 at q = (0, 1/15, 1/3), ×6, 18 cm⁻¹, 3.0 km/s, 39 ps, 3.7%; branch 1 at q = (1/15, 1/15, 1/3), ×12, 22 cm⁻¹, 3.0 km/s, 18 ps, 2.5%; branch 3 at q = (1/15, 0, 0), ×6, 29 cm⁻¹, 3.5 km/s, 13 ps, 2.0%; branch 1 at q = (1/15, 0, 0), ×6, 5 cm⁻¹, 1.4 km/s, 73 ps, 1.7%; branch 3 at q = (0, 1/15, 1/3), ×6, 33 cm⁻¹, 3.7 km/s, 12 ps, 1.6%; branch 2 at q = (1/15, 1/15, 2/3), ×12, 32 cm⁻¹, 2.2 km/s, 20 ps, 1.4%; branch 2 at q = (0, 1/15, 2/3), ×6, 25 cm⁻¹, 2.4 km/s, 32 ps, 1.4%. The modes nearest Γ also stand for the longer waves that the mesh misses, so their shares, and those of the lowest frequencies, depend on the mesh. The four-phonon rates are sampled at random, so the lifetime and share of a mode that is scattered mostly that way can be far off.", "It would be 18% higher without four-phonon scattering, the same with one isotope of each element, and 4% lower by relaxation times, which treat every collision as resisting the flow. Tunnelling between modes gives 13% of it, or 0.34 W/(m K), which is left out of the shares of the heat above. Our own correction for the longest sound waves, which phono3py's mesh samples poorly, gives 8% of the conductivity. In grains of 100 nm, whose walls scatter every phonon, it is 2.23 W/(m K), or 82% as much. Of the heat in those grains, tunnelling aside, half is carried below 56 cm⁻¹ and nine tenths below 152, and the lowest three branches carry 58%. With the bulk crystal's tunnelling, the conductivity within such a grain is 2.09 W/(m K) along a, 2.09 along b and 2.52 along c. Tunnelling isn't calculated again for the mean values without four-phonon scattering, with one isotope of each element and in grains, but is held at 0.34 W/(m K).", "By the fitted force constants, the lowest optical mode at Γ is 67 cm⁻¹, moving the atoms mostly perpendicular to c, with 84% of its kinetic energy on Cd and 16% on O (16% on O2); and the lowest mode of the waves that double the cell, at q = (0, 0, 3/2), is 8 cm⁻¹, moving the atoms mostly perpendicular to c, with 82% of its kinetic energy on Cd and 18% on O (12% on O2). Under 40 cm⁻¹ the fit can be off by tens of cm⁻¹, and can hide a weak instability.", "At 600 K its phonons are strongly damped. Heat then also shifts their frequencies, which is left out, and can change the value by a third or more.", "Its harmonic spectrum, by frozen waves, leaves it unsettled whether any mode is imaginary. The lowest came out at 7i cm⁻¹ at q = (0, 0, 3/2)."]}, "run_times": {"this_property": ["Drawing of randomly displaced supercells: 1 s on 4 vCPUs (AMD EPYC).", "r²SCAN single point, 128 runs: from 9 s (18 atoms, 63 k-points) to 65 s (30 atoms, 45 k-points) on 16 vCPUs (AMD EPYC), summing to 36 min.", "r²SCAN DFPT permittivity and Born charges with their ground state (6 atoms, 512 k-points, 1,352-point k-mesh for the density and further k-points of its own for the field's response): 2.0 min on 16 vCPUs (AMD EPYC).", "phono3py and FourPhonon, phonon Boltzmann transport with three-phonon scattering and randomly sampled four-phonon processes, after a fit of force constants to given forces (6 atoms, 2,025 three-phonon q-points): 3.2 min on 16 vCPUs (AMD EPYC).", "Together these used 11 vCPU-hours."]}}